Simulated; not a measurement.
{"series": "The ions of OsHₙ, in the gas", "what_changes": "the number of H ligands, n", "about": "These values are gathered from the members' own records, and the series may have further members that aren't given here. A pair of members is compared in the methods that have both. The methods disagree on it if two put it in opposite orders, each by more than any stated margin, and it's otherwise too close to tell if one is within that margin. Signs are counted likewise. A percentage is null where the mean size is within the margin. Agreement between methods doesn't show that they're right.", "quantities": [{"quantity": "the vertical ionisation energy, in eV", "methods_and_checks": ["Single points in PySCF, in a triple-zeta basis with diffuse functions (quadruple zeta for CCSD(T)), on ωB97X-D3(BJ) structures, with a shared spin–orbit shift and, unless the value is vertical, zero-point energy. A member may never have been made. The check that follows covers only the members that are marked as within it. On 24 measured vertical ionisation energies of transition metals' compounds (d⁰ and d¹⁰ halides and oxides, metallocenes and two carbonyls), ωB97M-V is off by a mean of 0.22 eV (2.3%), which passes the limit of 5% that was set beforehand, as do its trends."], "members": [{"member": "OsH", "ωB97M-V": 8.34, "PBE0-D3(BJ)": 8.11, "r²SCAN-D4": 8.16, "B2GP-PLYP-D3(BJ)": 8.23, "CCSD(T)": 8.14}, {"member": "OsH2", "ωB97M-V": 8.38, "PBE0-D3(BJ)": 8.35, "r²SCAN-D4": 8.43, "B2GP-PLYP-D3(BJ)": 8.38, "CCSD(T)": 8.29}, {"member": "OsH3", "ωB97M-V": 8.69, "PBE0-D3(BJ)": 8.66, "r²SCAN-D4": 8.71, "B2GP-PLYP-D3(BJ)": 8.7, "CCSD(T)": 8.68}, {"member": "OsH4", "ωB97M-V": 9.17, "PBE0-D3(BJ)": 9.12, "r²SCAN-D4": 9.11, "B2GP-PLYP-D3(BJ)": 9.19, "CCSD(T)": 9.2}], "agreement": {"margin": 0.05, "all methods": {"on_each_member's_sign": {"agree": 4, "disagree": 0}, "on_each_pair's_order": {"agree": 5, "disagree": 0, "too_close_to_tell": 1}}, "PBE0-D3(BJ) against ωB97M-V": {"on_each_member's_sign": {"agree": 4, "disagree": 0}, "on_each_pair's_order": {"agree": 5, "disagree": 0, "too_close_to_tell": 1}, "mean_difference": -0.085, "mean_absolute_difference_as_percent_of_the_mean_size": 1.0, "mean_absolute_difference_in_changes_between_members_as_percent_of_their_mean_size": 22.1}, "r²SCAN-D4 against ωB97M-V": {"on_each_member's_sign": {"agree": 4, "disagree": 0}, "on_each_pair's_order": {"agree": 5, "disagree": 0, "too_close_to_tell": 1}, "mean_difference": -0.0425, "mean_absolute_difference_as_percent_of_the_mean_size": 0.9, "mean_absolute_difference_in_changes_between_members_as_percent_of_their_mean_size": 27.5}, "B2GP-PLYP-D3(BJ) against ωB97M-V": {"on_each_member's_sign": {"agree": 4, "disagree": 0}, "on_each_pair's_order": {"agree": 5, "disagree": 0, "too_close_to_tell": 1}, "mean_difference": -0.02, "mean_absolute_difference_as_percent_of_the_mean_size": 0.4, "mean_absolute_difference_in_changes_between_members_as_percent_of_their_mean_size": 14.3}, "CCSD(T) against ωB97M-V": {"on_each_member's_sign": {"agree": 4, "disagree": 0}, "on_each_pair's_order": {"agree": 5, "disagree": 0, "too_close_to_tell": 1}, "mean_difference": -0.0675, "mean_absolute_difference_as_percent_of_the_mean_size": 1.0, "mean_absolute_difference_in_changes_between_members_as_percent_of_their_mean_size": 27.5}}}, {"quantity": "the adiabatic ionisation energy, in eV", "methods_and_checks": ["Single points in PySCF, in a triple-zeta basis with diffuse functions (quadruple zeta for CCSD(T)), on ωB97X-D3(BJ) structures, with a shared spin–orbit shift and, unless the value is vertical, zero-point energy. A member may never have been made. Each ion has the lowest form that any start reached. Other isomers weren't searched for, and may lie lower. The check that follows covers only the members that are marked as within it. On 23 measured adiabatic ionisation energies of transition metals' compounds (small oxides, carbonyls, Cp compounds and three monofluorides), ωB97M-V is off by a mean of 0.22 eV (2.9%), which passes the limit of 5% that was set beforehand, as do its trends."], "members": [{"member": "OsH", "ωB97M-V": 8.34, "PBE0-D3(BJ)": 8.11, "r²SCAN-D4": 8.16, "B2GP-PLYP-D3(BJ)": 8.24, "CCSD(T)": 8.14}, {"member": "OsH2", "ωB97M-V": 8.33, "PBE0-D3(BJ)": 8.34, "r²SCAN-D4": 8.48, "B2GP-PLYP-D3(BJ)": 8.33, "CCSD(T)": 8.3}, {"member": "OsH3", "ωB97M-V": 8.44, "PBE0-D3(BJ)": 8.42, "r²SCAN-D4": 8.54, "B2GP-PLYP-D3(BJ)": 8.43, "CCSD(T)": 8.41}, {"member": "OsH4", "ωB97M-V": 8.47, "PBE0-D3(BJ)": 8.45, "r²SCAN-D4": 8.56, "B2GP-PLYP-D3(BJ)": 8.43, "CCSD(T)": 8.45}], "agreement": {"margin": 0.05, "all methods": {"on_each_member's_sign": {"agree": 4, "disagree": 0}, "on_each_pair's_order": {"agree": 4, "disagree": 0, "too_close_to_tell": 2}}, "PBE0-D3(BJ) against ωB97M-V": {"on_each_member's_sign": {"agree": 4, "disagree": 0}, "on_each_pair's_order": {"agree": 4, "disagree": 0, "too_close_to_tell": 2}, "mean_difference": -0.065, "mean_absolute_difference_as_percent_of_the_mean_size": 0.8, "mean_absolute_difference_in_changes_between_members_as_percent_of_their_mean_size": 138.5}, "r²SCAN-D4 against ωB97M-V": {"on_each_member's_sign": {"agree": 4, "disagree": 0}, "on_each_pair's_order": {"agree": 4, "disagree": 0, "too_close_to_tell": 2}, "mean_difference": 0.04, "mean_absolute_difference_as_percent_of_the_mean_size": 1.5, "mean_absolute_difference_in_changes_between_members_as_percent_of_their_mean_size": 192.3}, "B2GP-PLYP-D3(BJ) against ωB97M-V": {"on_each_member's_sign": {"agree": 4, "disagree": 0}, "on_each_pair's_order": {"agree": 4, "disagree": 0, "too_close_to_tell": 2}, "mean_difference": -0.0375, "mean_absolute_difference_as_percent_of_the_mean_size": 0.4, "mean_absolute_difference_in_changes_between_members_as_percent_of_their_mean_size": 63.5}, "CCSD(T) against ωB97M-V": {"on_each_member's_sign": {"agree": 4, "disagree": 0}, "on_each_pair's_order": {"agree": 4, "disagree": 0, "too_close_to_tell": 2}, "mean_difference": -0.07, "mean_absolute_difference_as_percent_of_the_mean_size": 0.8, "mean_absolute_difference_in_changes_between_members_as_percent_of_their_mean_size": 103.8}}}, {"quantity": "the adiabatic electron affinity, in eV", "methods_and_checks": ["Single points in PySCF, in a triple-zeta basis with diffuse functions (quadruple zeta for CCSD(T)), on ωB97X-D3(BJ) structures, with a shared spin–orbit shift and, unless the value is vertical, zero-point energy. A member may never have been made. Each ion has the lowest form that any start reached. Other isomers weren't searched for, and may lie lower. The check that follows covers only the members that are marked as within it. On 36 measured adiabatic electron affinities of transition metals' compounds (mostly oxides and carbonyls, with only two halides), ωB97M-V is off by a mean of 0.20 eV (9.8%), which passes the limit of 12% that was set beforehand, as do its trends."], "members": [{"member": "OsH", "note": "The quintet of OsH⁻ lies too close to its triplet to be sure of its spin. In the reference determinant of CCSD(T), OsH⁻ is a mixture of spins (⟨S²⟩ is 2.25, against 2.00 for a pure triplet), which makes CCSD(T) and B2GP-PLYP-D3(BJ) less sure.", "ωB97M-V": 0.76, "PBE0-D3(BJ)": 0.92, "r²SCAN-D4": 1.02, "B2GP-PLYP-D3(BJ)": 0.76, "CCSD(T)": 0.97}, {"member": "OsH2", "ωB97M-V": 1.44, "PBE0-D3(BJ)": 1.24, "r²SCAN-D4": 1.21, "B2GP-PLYP-D3(BJ)": 1.34, "CCSD(T)": 1.43}, {"member": "OsH3", "note": "The methods disagree on the spin of OsH3⁻: in CCSD(T) the singlet, at the neutral's structure, is 0.06 eV below the relaxed triplet that is given, in electronic energy. The methods disagree on the spin of OsH3⁻: the singlet is lower in r²SCAN-D4 and B2GP-PLYP-D3(BJ), by up to 0.03 eV. The relaxed OsH3⁻ is taken as the triplet in every method.", "ωB97M-V": 1.19, "PBE0-D3(BJ)": 1.07, "r²SCAN-D4": 1.05, "B2GP-PLYP-D3(BJ)": 1.12, "CCSD(T)": 1.18}, {"member": "OsH4", "ωB97M-V": 1.16, "PBE0-D3(BJ)": 1.09, "r²SCAN-D4": 1.07, "B2GP-PLYP-D3(BJ)": 1.09, "CCSD(T)": 1.13}], "agreement": {"margin": 0.05, "all methods": {"on_each_member's_sign": {"agree": 4, "disagree": 0}, "on_each_pair's_order": {"agree": 3, "disagree": 0, "too_close_to_tell": 3}}, "PBE0-D3(BJ) against ωB97M-V": {"on_each_member's_sign": {"agree": 4, "disagree": 0}, "on_each_pair's_order": {"agree": 5, "disagree": 0, "too_close_to_tell": 1}, "mean_difference": -0.0575, "mean_absolute_difference_as_percent_of_the_mean_size": 12.1, "mean_absolute_difference_in_changes_between_members_as_percent_of_their_mean_size": 54.6}, "r²SCAN-D4 against ωB97M-V": {"on_each_member's_sign": {"agree": 4, "disagree": 0}, "on_each_pair's_order": {"agree": 3, "disagree": 0, "too_close_to_tell": 3}, "mean_difference": -0.05, "mean_absolute_difference_as_percent_of_the_mean_size": 15.8, "mean_absolute_difference_in_changes_between_members_as_percent_of_their_mean_size": 73.4}, "B2GP-PLYP-D3(BJ) against ωB97M-V": {"on_each_member's_sign": {"agree": 4, "disagree": 0}, "on_each_pair's_order": {"agree": 5, "disagree": 0, "too_close_to_tell": 1}, "mean_difference": -0.06, "mean_absolute_difference_as_percent_of_the_mean_size": 5.3, "mean_absolute_difference_in_changes_between_members_as_percent_of_their_mean_size": 14.5}, "CCSD(T) against ωB97M-V": {"on_each_member's_sign": {"agree": 4, "disagree": 0}, "on_each_pair's_order": {"agree": 5, "disagree": 0, "too_close_to_tell": 1}, "mean_difference": 0.04, "mean_absolute_difference_as_percent_of_the_mean_size": 5.7, "mean_absolute_difference_in_changes_between_members_as_percent_of_their_mean_size": 34.8}}}, {"quantity": "the peak of the total cross section for ionisation by electrons, in Å²", "methods_and_checks": ["The binary-encounter-Bethe (BEB) model, on PySCF's Hartree–Fock orbitals with its threshold moved to DFT's ionisation energy, or on G₀W₀'s levels from ωB97X-D3(BJ). Both have core potentials beyond Ne. On 1 measured peak cross section of a transition metal's compound, BEB on Hartree–Fock's levels is off by 0.30 Å² (2.0%), but that is too few to judge."], "members": [{"member": "OsH", "BEB on Hartree–Fock's levels": 6.55, "BEB on G₀W₀'s levels": 8.09}, {"member": "OsH2", "BEB on Hartree–Fock's levels": 7.73, "BEB on G₀W₀'s levels": 8.87}, {"member": "OsH3", "BEB on Hartree–Fock's levels": 7.82, "BEB on G₀W₀'s levels": 8.98}, {"member": "OsH4", "BEB on Hartree–Fock's levels": 8.19, "BEB on G₀W₀'s levels": 8.86}], "agreement": {"BEB on G₀W₀'s levels against BEB on Hartree–Fock's levels": {"on_each_member's_sign": {"agree": 4, "disagree": 0}, "on_each_pair's_order": {"agree": 4, "disagree": 2}, "mean_difference": 1.13, "mean_absolute_difference_as_percent_of_the_mean_size": 14.9, "mean_absolute_difference_in_changes_between_members_as_percent_of_their_mean_size": 52.5}}}, {"quantity": "the mean static electronic polarisability, in Å³", "methods_and_checks": ["ωB97M-V without its VV10 term, in PySCF, with all electrons in x2c-TZVPPall and diffuse functions. The polarisability is the electronic part alone, from the dipole in small static fields. The check that follows covers only the members that are marked as within it. On 16 measured polarisabilities (of hydrides, halides, three metallocenes and OsO4), ωB97M-V is off by a mean of 0.31 Å³ (3.6%), which passes the limit of 6% that was set beforehand, as do its trends."], "members": [{"member": "OsH", "ωB97M-V": 7.64}, {"member": "OsH2", "ωB97M-V": 6.65}, {"member": "OsH3", "ωB97M-V": 6.4}, {"member": "OsH4", "ωB97M-V": 6.52}]}]}